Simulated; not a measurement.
{"formula": "AuSb2", "space_group": "Pa-3", "property": "phonon-limited electrical resistivity", "method": {"name": "Harmonic phonons and their coupling to the electrons by linear response in r²SCAN, without spin–orbit coupling, and then the Boltzmann equation, whose result our own script scales to the converged plasma energy", "program": "dft", "known_error": "In our tests it gave 0.35 to 1.6 times the measured resistivities of 37 compounds, and typically 0.85 times."}, "notes": ["The mesh of phonons stands for a supercell 12 Å wide. The electrons' smearing of 0.4 eV, with which the phonons were calculated, can hide a weak charge-density wave. For the sums over the Fermi surface, the phonons and their coupling were interpolated onto a much denser mesh.", "The wire is a square one along an edge of the cubic cell, whose walls scatter every electron diffusely. Wires in other directions may differ: in our two tests on cubic metals, they gave up to 7% more in NiAl, and about twice as much in ReO₃.", "Spin–orbit coupling is left out, which may matter with Au.", "In our tests on 20 superconductors, λ in r²SCAN was typically 1.5 times the value inferred from experiment."], "caution": "Some of these results are doubtful; see the notes after them.", "values": {"resistivity_300K_microohm_cm": 20, "resistivity_rise_300K_percent_per_K": 0.34, "resistivity_77K_microohm_cm": 4.2, "resistivity_of_8nm_wire_along_best_of_three_axes_300K_microohm_cm": 47, "current_weighted_mean_free_path_300K_nm": 9.2, "drude_lifetime_300K_fs": 10, "electronic_thermal_conductivity_by_wiedemann_franz_300K_W_per_m_K": 37, "plasma_energy_eV": 4.9, "root_mean_square_fermi_speed_1e6_m_per_s": 0.79, "states_of_both_spins_at_fermi_level_per_eV_per_atom": 0.38, "electron_phonon_coupling_lambda": 0.39, "transport_electron_phonon_coupling": 0.4, "phonon_energy_below_which_half_of_the_transport_coupling_lies_meV": 7.4, "phonon_energy_below_which_half_of_the_resistivity_at_77K_lies_meV": 7.1}, "structure": {"cell": {"a": 6.734}, "sites": [["Au", "4a", 0, 0, 0], ["Sb", "8c", 0.3764, 0.3764, 0.3764]], "relaxed_in": "r²SCAN", "starting_structure": "a measured one from the Crystallography Open Database"}, "ground_state": {"method": "r²SCAN", "program": "dft", "energy_above_hull_meV_per_atom": 0, "magnetic_order": "none"}, "notes_on_the_results": {"notes": ["In μΩ cm, the resistivity is 1207 times the transport coupling, λ_tr, over the square of the plasma energy in eV, times 0.99 for how fully 300 K excites the phonons, and times 0.98 for the rest: the current favours the states that scatter least, and the bands change within kT of the Fermi level. The rise with temperature and the value at 77 K are by Ziman's formula, which at 77 K lay 10 to 80% above the full Boltzmann equation in our tests.", "The mean free path isn't scaled to the converged plasma energy, and its convergence with the mesh for the Fermi surface wasn't checked. With an eighth of the points on the mesh for the Fermi surface, the resistivity comes out 2% lower, and the wire's differs by 1%. The full mesh's density of states is within 3% of the converged one. The phonons' own mesh wasn't refined. At q = (0.5, 0, 0) and q = (0.5, 0.5, 0.5) in the reciprocal axes of the cell that is given, where a distortion would double the primitive cell, the phonons are merely interpolated, so an instability there could be missed."]}, "run_times": {"this_property": ["r²SCAN single point, 2 runs (12 atoms): 6 s (32 k-points) and 17 s (432 k-points) on 4 vCPUs.", "r²SCAN relaxation (12 atoms, 128 k-points, 2 steps): 6 s on 16 vCPUs (AMD EPYC).", "r²SCAN DFPT electron–phonon coupling with its ground state, Boltzmann resistivity and Eliashberg equations (12 atoms, 108 k-points, 4-point q-mesh, 2,048-point fine k- and q-mesh): 45 min on 60 vCPUs (Intel Xeon).", "Together these used 45 vCPU-hours."]}}